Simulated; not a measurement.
{"formula": "La3CoSn7", "space_group": "Amm2", "property": "optical response and colour of a metal", "method": {"name": "r²SCAN", "program": "dft", "known_error": "In our tests on 21 metals, its reflectance near 633 nm missed the measured one by 4 percentage points in the median, but by 19 to 28 in copper, TiN and AuAl₂, and in an earlier test by 38 in VN."}, "notes": ["The spectrum is that of independent particles, without local fields or spin–orbit coupling. The free electrons' damping isn't calculated, but taken as 0.1 eV. The transitions between bands are smeared by 0.1 eV, and their lifetimes, which would smooth peaks and dips, are left out.", "A reflectance is a flat surface's at normal incidence, and the colour is that of its mirror reflection in daylight. They and ε are means over polarisations. The film is free-standing and has that mean ε, and the sunlight is AM1.5G. The sphere is far smaller than the wavelength, and a value for a range is a mean over photon energy.", "r²SCAN misplaces the f levels of La, so the transitions from or to them are unreliable.", "The lowest plasmon is taken as the first energy at which ε₁ rises through zero with an ε₂ under 2, or under 5 if that zero is sharp. The strongest peak of energy loss can lie far higher. Over 8 eV ε₁ often grazes zero, so the plasmon can be many eV wide, and another zero could have counted. Its energy hasn't been tested against measurement.", "The remaining notes are on the crystal's structure and ground state.", "r²SCAN puts the magnetic metals Cr, Fe and Co too low in energy beside many of their compounds, so one that has been made can seem unstable, most of all where that element is among its competing phases."], "values": {"unscreened_plasma_energy_of_free_electrons_eV": 3.14, "least_unscreened_plasma_energy_over_polarisations_eV": 1.56, "polarisation_of_plasmon_and_onset": "along b", "lowest_plasmon_eV": 13.42, "interband_onset_eV": null, "reflectance_percent": {"450 nm": 55, "550 nm": 56, "633 nm": 59, "650 nm": 59}, "permittivity_at_633_nm": {"ε1": -2.6, "ε2": 25}, "interband_ε2": {"0.5 eV": 64, "0.75 eV": 43, "1 eV": 36, "1.25 eV": 33, "1.5 eV": 30, "2 eV": 24, "3 eV": 15, "5 eV": 7.9}, "plasmonic_quality_−ε1/ε2_at_633_nm": 0.1, "colour_CIELAB": {"L*": 80, "a*": 2, "b*": 2, "C*": 2}, "sunlight_absorbed_by_an_opaque_piece_percent": 40, "daylight_through_a_10_nm_film_percent": 21, "width_of_hyperbolic_range_eV": 0.0, "absorption_of_a_small_sphere_in_water_um2_per_um3": {"400 to 700 nm": 14, "700 to 1350 nm": 4.7}, "mean_interband_ε2_from_800_to_2500_nm": 39}, "structure": {"cell": {"a": 4.612, "b": 4.556, "c": 27.963}, "sites": [["La", "2a", 0, 0, 0], ["La", "2a", 0, 0, 0.3693], ["La", "2b", 0.5, 0, 0.6814], ["Co", "2b", 0.5, 0, 0.5568], ["Sn", "2a", 0, 0, 0.186], ["Sn", "2a", 0, 0, 0.5931], ["Sn", "2a", 0, 0, 0.7763], ["Sn", "2b", 0.5, 0, 0.0929], ["Sn", "2b", 0.5, 0, 0.2776], ["Sn", "2b", 0.5, 0, 0.4673], ["Sn", "2b", 0.5, 0, 0.9002]], "relaxed_in": "r²SCAN", "starting_structure": "a calculated one, made by putting other elements into a structure from the Materials Project or the Crystallography Open Database and relaxing it with the learned potential PET-OMat"}, "ground_state": {"method": "r²SCAN", "program": "dft", "energy_above_hull_meV_per_atom": 7, "magnetic_order": "none"}, "notes_on_the_results": {"notes": ["The free electrons' plasma energy is 3.14 eV (3.6 along a, 3.8 along b and 1.6 along c). The plasmon is given for light polarised along b, where the crystal conducts best. That polarisation's ε₁ first rises through zero at 1.61 eV, but with an ε₂ of 22 that is too damped to count as a plasmon. The lowest zero that is sharp, or has little loss, is the plasmon at 13.42 eV.", "For light polarised along b, the ε₂ of the transitions between bands is already over 1 at 0.3 eV, the lowest energy that is looked at, so no onset is given. A clear window, in which it stays under 1 just above the plasmon, is looked for only where the plasmon lies under 5 eV.", "At 633 nm, depending on the polarisation, it reflects 57% along a, 57% along b and 63% along c, a contrast of 6 points.", "The absorption of a small sphere of it in water has no strong, clear peak between 0.5 and 5 eV, but rises to 68 μm² per μm³ by 5 eV. The sphere's plasmon needs ε₁ near −3.5 and a small ε₂.", "From 0.3 eV, the lowest energy that is looked at, to 1.60 eV, ε₁ is negative for one polarisation and positive for another, and that is the widest of several such stretches. But to count as hyperbolic it has to be larger in size than ε₂ in both, and no such range is 0.05 eV wide. Within that stretch it comes nearest at 0.30 eV, where ε is −131 + 181i along a, −121 + 200i along b and 47 + 78i along c."]}, "run_times": {"this_property": ["r²SCAN single point with independent-particle optics (11 atoms, 200 k-points, 197 bands, k·p interpolation between the k-points): 5.0 min on 4 vCPUs (AMD EPYC)."]}}